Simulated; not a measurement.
{"formula": "CaAg2Ge2", "space_group": "I4/mmm", "property": "Bader charges", "method": {"name": "r²SCAN, with Bader's analysis of the density", "program": "our DFT code", "known_error": "In our tests on over 100 crystals, our DFT code's and VASP's mean charges of an element differed by 0.01 e in the median, and by about 0.3 e at most, in perchlorates, where our DFT code's match a calculation with all the electrons."}, "notes": ["A Bader charge is not an oxidation state: in a salt it's usually smaller, and in an alloy it also counts how the atoms share the space.", "Our own script averages the atoms' charges, and gives any maximum of the density on a bond between two like atoms of a non-metal or metalloid to those atoms.", "Electrons between the atoms, as in an electride, count as an atom's unless the density has a maximum there."], "values": {"mean_charges_e": {"Ca": 1.44, "Ag": -0.24, "Ge": -0.48}, "mean_basin_volumes_Å3": {"Ca": 14.7, "Ag": 20.9, "Ge": 22.7}}, "structure": {"cell": {"a": 4.313, "c": 10.952}, "sites": [["Ca", "2a", 0, 0, 0], ["Ag", "4d", 0, 0.5, 0.25], ["Ge", "4e", 0, 0, 0.3907]], "relaxed_in": "r²SCAN", "starting_structure": "a measured one from the Crystallography Open Database"}, "ground_state": {"method": "r²SCAN", "program": "our DFT code", "energy_above_hull_meV_per_atom": 15, "magnetic_order": "none"}, "run_times": {"this_property": ["Our DFT code, r²SCAN single point with Bader charges (5 atoms, 864 k-points): 15 s on 4 vCPUs (AMD EPYC)."]}}